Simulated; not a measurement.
{"formula": "AcHCl2", "space_group": "P2_1/m", "property": "electric field gradients and quadrupole couplings", "method": {"name": "r²SCAN", "program": "dft", "known_error": "In our tests on 74 crystals, 83 quadrupole couplings of various elements lay typically 10% from the measured ones, and within 25% four times in five, though small ones can be far off."}, "notes": ["The gradients are for atoms at rest. Vzz is the tensor's principal value of largest size. A coupling is the size of eQVzz/h, for the isotope's tabulated quadrupole moment Q (Stone, IAEA, INDC(NDS)-0833, 2021). A site's number counts its element's sites in the structure's order.", "We haven't compared a gradient at Ac with measurement, so the known error doesn't cover it.", "Our tests had no ²H.", "The values leave out spin–orbit coupling.", "The remaining notes are on the crystal's structure and ground state.", "The gap of a halide in r²SCAN is typically 25 to 35% too narrow, by our tests."], "caution": "Some of these results are doubtful; see the notes after them.", "values": {"sites": {"Ac": {"Vzz_1e21_V_per_m2": 12.5, "asymmetry": 0.42}, "H": {"Vzz_1e21_V_per_m2": -0.28, "asymmetry": 0.2, "isotope": "2H", "quadrupole_coupling_size_MHz": 0.019, "highest_NQR_line_MHz": 0.015}, "Cl1": {"Vzz_1e21_V_per_m2": -2.7, "asymmetry": 0.96, "Vzz_axis": "at 79° to the line to its nearest atom, an H", "isotope": "35Cl", "quadrupole_coupling_size_MHz": 5.33, "highest_NQR_line_MHz": 3.05}, "Cl2": {"Vzz_1e21_V_per_m2": -3.26, "asymmetry": 0.77, "Vzz_axis": "along c", "isotope": "35Cl", "quadrupole_coupling_size_MHz": 6.44, "highest_NQR_line_MHz": 3.53}}}, "structure": {"cell": {"a": 6.988, "b": 4.288, "c": 6.879, "beta": 109.13}, "sites": [["Ac", "2e", 0.1659, 0.25, 0.3471], ["H", "2e", 0.8725, 0.25, 0.472], ["Cl", "2e", 0.1284, 0.25, 0.8874], ["Cl", "2e", 0.5543, 0.25, 0.7144]], "relaxed_in": "r²SCAN", "starting_structure": "a calculated one from the Alexandria database"}, "ground_state": {"method": "r²SCAN", "program": "dft", "energy_above_hull_meV_per_atom": 21, "magnetic_order": "none"}, "notes_on_the_results": {"notes": ["By Löwdin's projections, Cl1's p orbital along the axis of Vzz holds 1.82 electrons, and the two across it 1.77 each on average; Cl2's p orbital along the axis of Vzz holds 1.83 electrons, and the two across it 1.77 each on average. These counts move charge from anions to cations, so they compare only between sites with like neighbours, and to about 0.03 electron. In our tests an imbalance of under 0.2 electron followed the gradient poorly.", "Where the asymmetry is near 1, Vzz's sign and axis say little."]}, "run_times": {"this_property": ["r²SCAN single point with electric field gradients (8 atoms, 210 k-points): 24 s on 4 vCPUs (Intel Xeon).", "r²SCAN single point (8 atoms, 210 k-points): 36 s on 4 vCPUs (Intel Xeon).", "Together these used 4.0 vCPU-minutes."]}}